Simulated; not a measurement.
{"formula": "TlCu2TaS4", "space_group": "Ama2", "property": "Pockels effect", "method": {"name": "r²SCAN perturbation theory for χ⁽²⁾, the Raman tensors, the Born charges and the vibrations at Γ, in a clamped cell at 0 K and at low optical frequency", "program": "The DFT code, with our own scripts for combining those by Veithen, Gonze and Ghosez's formula", "known_error": "In our tests of χ⁽²⁾, from which the electrons' part follows, on 17 crystals with gaps over 1.5 eV in r²SCAN, a main entry was typically 15% from the one measured with infrared light and at worst 3 times it, in NaNO₂, and small entries were far rougher."}, "notes": ["The electrons' response keeps r²SCAN's own gap, which is about 2.0 eV on its k-mesh, though a mesh can miss the band edges. The electrons' part of r doesn't rest on the vibrations, and is given for its own best directions.", "Copper's filled 3d levels lie too high in r²SCAN, which often makes the gap far too narrow, so the electrons' response may be several times too large.", "The tests that give the known error had no compound of Tl.", "The values leave out spin–orbit coupling.", "The remaining notes are on the crystal's structure and ground state.", "r²SCAN puts Cu's and Ag's filled d levels too high, so such a compound's gap is typically 0.6 to 1.1 eV too narrow, and can close.", "With spin–orbit coupling a gap in r²SCAN is usually too narrow, so it needn't be nearer the real one than the gap without."], "values": {"largest_r_pm_per_V": null, "largest_n3r_pm_per_V": null, "largest_n3r_over_the_permittivity_along_the_field_pm_per_V": null, "largest_electrons_part_pm_per_V": 2.86, "refractive_indices_for_light_polarised": {"along a": 2.403, "along b": 2.401, "along c": 2.543}}, "structure": {"cell": {"a": 7.418, "b": 18.394, "c": 5.521}, "sites": [["Tl", "4b", 0.25, 0.1815, 0], ["Cu", "4a", 0, 0, 0.2265], ["Cu", "4b", 0.25, 0.394, 0.2084], ["Ta", "4b", 0.25, 0.3885, 0.7079], ["S", "4b", 0.25, 0.2909, 0.4539], ["S", "4b", 0.25, 0.493, 0.4715], ["S", "8c", 0, 0.106, 0.4525]], "relaxed_in": "r²SCAN", "starting_structure": "a measured one from the Crystallography Open Database"}, "ground_state": {"method": "r²SCAN", "program": "dft", "energy_above_hull_meV_per_atom": 0, "magnetic_order": "none"}, "notes_on_the_results": {"notes": ["No r is given. A polar vibration, at 19i cm⁻¹, is too near zero to tell whether the crystal would distort, since for such a vibration a real frequency under 20 cm⁻¹ can't be told from an imaginary one. That vibration's kinetic energy is 60% Tl, 21% S and 12% Ta."]}, "run_times": {"this_property": ["r²SCAN DFPT Raman tensors and χ⁽²⁾ with their ground state (16 atoms, 48 k-points, further k-points of its own for the field's response): 2.6 min on 16 vCPUs (AMD EPYC).", "r²SCAN DFPT Γ-point phonons, permittivity and Born charges with their ground state (16 atoms, 48 k-points, further k-points of its own for the field's response): 6.7 min on 4 vCPUs (Intel Xeon 6975P-C).", "r²SCAN DFPT Γ-point phonons with their ground state (16 atoms, 162 k-points): 8 s on one H100 GPU.", "Together these used 69 vCPU-minutes and 8 s of an H100."]}}